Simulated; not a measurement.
{"formula": "Fe3Mo5N8", "space_group": "C2/m", "property": "orbital make-up of the electronic states", "method": {"name": "r²SCAN, with Löwdin's projections of the states", "program": "our DFT code", "known_error": "In our tests on 61 crystals, our DFT code and VASP agreed within 0.05 eV on a centre and 1 point on a share nine times in ten, but another choice of orbitals often changes a share by 10 to 60% of itself, and typically moves a centre by 0.1 eV, or by 0.3 for an early metal's d and 0.7 for a metal's p."}, "notes": ["Our DFT code projects the states on free atoms' orbitals, made orthogonal by Löwdin's method, and our own script averages over energy, so counts and shares are approximate.", "A shell's centre is the mean energy of the middle 80% of its filled states, over all its element's atoms, and its marks are the means around their 10% and 90% points. Its count includes its share of the bonds, so a formally empty shell has one too.", "What a shell has below the lowest energy that is counted, as in the 2s bands of N, O and F, is left out, so its count can be short.", "Energies are from the Fermi level, and states are counted down to −12 eV. A shell may have gaps between its marks, so its centre is a mean and needn't be a level. Weight in a distant band can pull a mark far out, and the centre too.", "Densities of states are of both spins, and are converged to about 5%, except beside narrow peaks and in dips. Those at the Fermi level are averaged over about 0.1 eV, so beside a steep edge they take in its tail.", "The rest of the states lies in shells that aren't named, such as most elements' outer s, or in no orbital, as between the atoms. Most metals' empty p shells aren't projected on, so their neighbours' counts and shares take in part of that weight.", "The remaining notes are on the crystal's structure and ground state.", "r²SCAN can give a metal moments that are too large, or that the real one lacks, and can choose the wrong order."], "values": {"filled_shells": {"Fe 3d": {"electrons_per_atom": 6.4, "centre_eV": -3.38, "lower_mark_eV": -6.2, "upper_mark_eV": -0.9}, "Mo 4d": {"electrons_per_atom": 4.4, "centre_eV": -4.49, "lower_mark_eV": -8.0, "upper_mark_eV": -1.2}, "N 2p": {"electrons_per_atom": 4.1, "centre_eV": -5.63, "lower_mark_eV": -8.0, "upper_mark_eV": -2.5}}, "states_at_the_fermi_level_per_eV_per_atom": 0.2, "mean_states_per_eV_per_atom_in_ranges_from_the_fermi_level": {"−1.5 to 0 eV": 0.33, "−0.3 to 0 eV": 0.16, "0 to 0.3 eV": 0.24, "0 to 1.5 eV": 0.45}, "shares_at_the_fermi_level_percent": {"Mo 4d": 49, "Fe 3d": 34, "N 2p": 13, "the rest": 4}, "states_at_the_fermi_level_per_eV_per_atom_of_its_element": {"Fe 3d": 0.36, "Mo 4d": 0.31, "N 2p": 0.05}}, "structure": {"cell": {"a": 22.637, "b": 2.849, "c": 4.961, "beta": 101.25}, "sites": [["Fe", "2a", 0, 0, 0], ["Fe", "4i", 0.2485, 0, 0.2111], ["Mo", "2d", 0, 0.5, 0.5], ["Mo", "4i", 0.125, 0, 0.1183], ["Mo", "4i", 0.3737, 0, 0.3869], ["N", "4i", 0.0654, 0, 0.7274], ["N", "4i", 0.1838, 0, 0.8351], ["N", "4i", 0.3155, 0, 0.6645], ["N", "4i", 0.4339, 0, 0.7666]], "relaxed_in": "r²SCAN", "starting_structure": "a calculated one from the Materials Project"}, "ground_state": {"method": "r²SCAN", "program": "our DFT code", "energy_above_hull_meV_per_atom": 27, "magnetic_order": "antiferromagnetic"}, "notes_on_the_results": {"notes": ["Within 1.5 eV of the Fermi level the density of states, per eV and atom and averaged over about 0.1 eV, is highest (0.68) at the upper end of that range. Within 1.5 eV of the Fermi level it is lowest (0.16) at −0.20 eV."]}, "run_times": {"this_property": ["Our DFT code, r²SCAN single point with density of states (32 atoms, 676 k-points, 3,703-point k-mesh for the density of states, spin-polarised): 14 min on 16 vCPUs (AMD EPYC)."]}}